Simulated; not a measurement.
{"formula": "ScCo2Sn2", "space_group": "Pmmn", "property": "electric field gradients and quadrupole couplings", "method": {"name": "r²SCAN", "program": "dft", "known_error": "In our tests on 74 crystals, none a known magnet or with a U, 83 quadrupole couplings lay typically 10% from the measured ones, but small ones can be far off, and in four salts with nearly degenerate d orbitals Fe's Mössbauer splittings were mostly 1.6 to 3 times too large."}, "notes": ["The gradients are for atoms at rest. Vzz is the tensor's principal value of largest size. A coupling is the size of eQVzz/h, for the isotope's tabulated quadrupole moment Q (Stone, IAEA, INDC(NDS)-0833, 2021). A site's number counts its element's sites in the structure's order.", "Spin–orbit coupling is left out, which can move the gradients at and beside Sn. In our tests it moved some heavy elements' by next to nothing, and Bi's in Bi₂Se₃ by over half.", "The gradients are those of the magnetic state, whose order, uneven filling of the orbitals or slight distortion can give a site a gradient or an asymmetry that the structure's symmetry forbids. Where it makes a site's atoms differ, the largest is given. An NQR line leaves out the hyperfine field of that order, which would split it.", "The remaining notes are on the crystal's structure and ground state.", "r²SCAN puts the magnetic metals Cr, Fe and Co too low in energy beside many of their compounds, so one that has been made can seem unstable, most of all where that element is among its competing phases. r²SCAN puts grey tin, the reference for Sn, about 0.1 eV per atom too far below white tin, the metal (against the real difference in Mehl et al., arXiv:2010.07168). So a metal's formation energy can be about 0.1 eV too high for each Sn atom, as our fit to measured intermetallics also finds, with a wide scatter. That changes its energy above the hull only where elemental Sn is a competing phase.", "r²SCAN can give a metal moments that are too large, or that the real one lacks, and can choose the wrong order."], "caution": "The crystal's structure or ground state is in some doubt; see the notes after the results.", "values": {"sites": {"Sc": {"Vzz_1e21_V_per_m2": 2.37, "asymmetry": 0.66, "Vzz_axis": "along a", "isotope": "45Sc", "quadrupole_coupling_size_MHz": 12.6, "highest_NQR_line_MHz": 2.58}, "Co1": {"Vzz_1e21_V_per_m2": 2.75, "asymmetry": 0.23, "isotope": "59Co", "quadrupole_coupling_size_MHz": 27.9, "highest_NQR_line_MHz": 5.95}, "Co2": {"Vzz_1e21_V_per_m2": -1.33, "asymmetry": 0.74, "isotope": "59Co", "quadrupole_coupling_size_MHz": 13.5, "highest_NQR_line_MHz": 2.72}, "Sn1": {"Vzz_1e21_V_per_m2": -8.6, "asymmetry": 0.26}, "Sn2": {"Vzz_1e21_V_per_m2": -11.6, "asymmetry": 0.39}}}, "structure": {"origin_choice": 2, "cell": {"a": 4.28, "b": 4.398, "c": 9.355}, "sites": [["Sc", "2a", 0.25, 0.25, 0.1724], ["Co", "2b", 0.25, 0.75, 0.0039], ["Co", "2b", 0.25, 0.75, 0.3359], ["Sn", "2a", 0.25, 0.25, 0.4941], ["Sn", "2a", 0.25, 0.25, 0.8333]], "relaxed_in": "r²SCAN", "starting_structure": "a calculated one from the Alexandria database"}, "ground_state": {"method": "r²SCAN", "program": "dft", "energy_above_hull_meV_per_atom": 65, "magnetic_order": "antiferromagnetic"}, "notes_on_the_results": {"notes": ["At Co1, Co2, Sn1 and Sn2, a coarser mesh of k-points may change the gradient by up to a quarter, or by 0.04 × 10²¹ V/m² where it is small.", "The remaining notes are on the crystal's structure and ground state.", "In its magnetic order, a distortion strains the crystal by up to 0.4%, which is averaged out in the structure that is given."]}, "run_times": {"this_property": ["r²SCAN single point with electric field gradients, 2 runs (20 atoms, spin-polarised): 3.3 min (256 k-points) and 7.9 min (576 k-points) on 16 vCPUs (AMD EPYC)."]}}